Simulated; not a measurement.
{"formula": "La8CoNiRu2", "space_group": "P2/m", "property": "orbital make-up of the electronic states", "method": {"name": "r²SCAN, with Löwdin's projections of the states", "program": "our DFT code", "known_error": "In our tests on 61 crystals, our DFT code and VASP agreed within 0.05 eV on a centre and 1 point on a share nine times in ten, but another choice of orbitals often changes a share by 10 to 60% of itself, and typically moves a centre by 0.1 eV, or by 0.3 for an early metal's d and 0.7 for a metal's p."}, "notes": ["Our DFT code projects the states on free atoms' orbitals, made orthogonal by Löwdin's method, and our own script averages over energy, so counts and shares are approximate.", "A shell's centre is the mean energy of the middle 80% of its filled states, over all its element's atoms, and its marks are the means around their 10% and 90% points. Its count includes its share of the bonds, so a formally empty shell has one too.", "Energies are from the Fermi level, and states are counted down to −12 eV, or −17 for La 5d. A shell may have gaps between its marks, so its centre is a mean and needn't be a level. Weight in a distant band can pull a mark far out, and the centre too.", "Densities of states are of both spins, and are converged to about 5%, except beside narrow peaks and in dips. Those at the Fermi level are averaged over about 0.1 eV, so beside a steep edge they take in its tail.", "The rest of the states lies in shells that aren't named, such as most elements' outer s, or in no orbital, as between the atoms. Most metals' empty p shells aren't projected on, so their neighbours' counts and shares take in part of that weight.", "The d shell of La is wide enough to take in part of the neighbours' states, so its weight in the filled states and at the Fermi level can be too high.", "The f shell of La is empty in the free atom, so its count is mixed in from other states, and its weight in the filled states and at the Fermi level depends much on the projection.", "The remaining notes are on the crystal's structure and ground state.", "r²SCAN puts the magnetic metals Cr, Fe and Co too low in energy beside many of their compounds, so one that has been made can seem unstable, most of all where that element is among its competing phases."], "structure": {"cell": {"a": 6.702, "b": 8.438, "c": 6.7, "beta": 92.33}, "sites": [["La", "2m", 0.2864, 0, 0.677], ["La", "2n", 0.2915, 0.5, 0.6729], ["La", "4o", 0.215, 0.2435, 0.1684], ["Co", "1a", 0, 0, 0], ["Ni", "1b", 0, 0.5, 0], ["Ru", "2l", 0.5, 0.2501, 0.5]], "relaxed_in": "r²SCAN", "starting_structure": "a calculated one from the Alexandria database"}, "values": {"filled_shells": {"La 5d": {"electrons_per_atom": 2.1, "centre_eV": -1.7, "lower_mark_eV": -2.9, "upper_mark_eV": -0.4}, "La 4f": {"electrons_per_atom": 0.2, "centre_eV": -1.69, "lower_mark_eV": -2.6, "upper_mark_eV": -0.4}, "Co 3d": {"electrons_per_atom": 8.0, "centre_eV": -1.65, "lower_mark_eV": -2.3, "upper_mark_eV": -1.2}, "Ni 3d": {"electrons_per_atom": 8.9, "centre_eV": -2.26, "lower_mark_eV": -2.6, "upper_mark_eV": -1.7}, "Ru 4d": {"electrons_per_atom": 7.4, "centre_eV": -2.15, "lower_mark_eV": -2.8, "upper_mark_eV": -1.4}}, "states_at_the_fermi_level_per_eV_per_atom": 0.71, "mean_states_per_eV_per_atom_in_ranges_from_the_fermi_level": {"−1.5 to 0 eV": 0.9, "−0.3 to 0 eV": 0.67, "0 to 0.3 eV": 0.85, "0 to 1.5 eV": 1.43}, "shares_at_the_fermi_level_percent": {"La 5d": 69, "La 4f": 6, "Co 3d": 4, "Ru 4d": 3, "Ni 3d": 2, "the rest": 16}, "states_at_the_fermi_level_per_eV_per_atom_of_its_element": {"La 5d": 0.73, "La 4f": 0.066, "Co 3d": 0.3, "Ni 3d": 0.18, "Ru 4d": 0.15}}, "ground_state": {"method": "r²SCAN", "program": "our DFT code", "energy_above_hull_meV_per_atom": 60, "magnetic_order": "none"}, "notes_on_the_results": {"notes": ["Within 1.5 eV of the Fermi level the density of states, per eV and atom and averaged over about 0.1 eV, is highest (2.00) at the lower end of that range. Within 1.5 eV of the Fermi level it is lowest (0.38) at −0.50 eV."]}, "run_times": {"this_property": ["Our DFT code, r²SCAN single point with density of states (12 atoms, 180 k-points, 800-point k-mesh for the density of states): 77 s on 16 vCPUs (AMD EPYC)."]}}